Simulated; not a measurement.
{"property": "core-level binding energies and their shifts (XPS)", "surface": "bare Si(100), with buckled dimers (p(2×2))", "species": "GeH4 (germane), after a reaction on the surface. It is split into GeH3 (bonded to the surface's Si) and H (bonded to the surface's Si). Within the adsorbate 1 Ge–H bond opened.", "series": ["Core levels of the products of the adsorption of the hydrides of Ge, As, Se and Br on bare Si(100), with buckled dimers (p(2×2)), changing the element", "Core levels of the products of the adsorption of the compounds MH4 on bare Si(100), with buckled dimers (p(2×2)), changing the central atom M", "Core levels of the products of the adsorption of GeH4 on the bare (100) faces of group IV, changing the crystal", "Core levels of the products of the adsorption of GeH4 on Si(100), changing how the surface is ended"], "slab": "The slab was cut from the bulk crystal, with 7 atomic layers and an H-capped back. The lowest 2 layers and their H are held. Here its cell has 56 Si, 20 H and Ge in all, on 1.18 nm², which makes 0.85 of the added species per nm². The p(2×2) buckling stands in for the real face's closely related c(4×2).", "definition": "A binding energy is the energy that takes one electron out of that atom's core shell, with the other electrons relaxed and the nuclei held, as in the main line of an X-ray photoelectron spectrum (XPS). It counts from the clean face's vacuum level, with the substrate's own lines held where they are on the clean face, as spectra are aligned in practice. A measured spectrum counts from the sample's Fermi level, and so lies several eV lower, so it's the distances between the lines here, the substrate's included, that compare with one. A shift is this line less the other, so that a positive one is a higher binding energy. Its initial-state part is the change in the depth of the shell's Kohn–Sham level without a hole, and its final-state part is the rest, which is negative where the hole is better screened. Satellites, multiplets and vibrations are left out.", "method": "Plane-wave PAW DFT in VASP 6.6.1, in r²SCAN, HSE06 and PBEsol, all on that one structure, with a cutoff of 450 eV, real-space projectors, Gaussian smearing of 0.05 eV, a shifted 2×2 mesh, and the Coulomb kernel cut off across the vacuum. The PAW files are Si_GW, H and Ge_d. Each energy is the difference of two self-consistent total energies, with and without the hole (ΔSCF). The hole is spherical and has no spin, and the rest of the core is frozen. The runs have no spin. The electron leaves the slab. Our own classical correction turns the thin slab, with a hole in every cell, into a thick solid with one hole. It treats the hole as a charge in a layered dielectric (after Komsa and Pasquarello, Phys. Rev. Lett. 110, 095505, 2013), whose permittivity is the slab's own answer to a field in r²SCAN. With a hole the bands' fillings are held, with few or no empty bands, so VASP's warnings of too few bands and of their order are expected. The energy is minimised until a step gains under 3 meV, or for at most 16 steps (twice, if those still gain over 30), in PBEsol from the ground state's orbitals, and then in each other functional from the last one's. That aims at the state which grows out of the ground state, though where the hole pulls an empty level down, electrons can drift into it. Ge's 3d shell is in the valence, so a hole in its 3p shell stands in for one in 3d. HSE06 took one point of that mesh, plus r²SCAN's change from there to the whole mesh. Charges are Bader's, from critic2, and count the hole's own. They're only a rough guide to a shift, since a hole makes its atom's basin swell, and the border between two atoms of one element moves easily. So a species' gain of Bader electrons overstates what the hole draws from the slab, most of all where its atom is bonded to the surface. A bond here is a distance within about 0.4 Å of the sum of two covalent radii.", "scale": "The calculation gives only differences, so each functional is made to match one measured line of each element, which no shift depends on: Ge 3d5/2 at 36.85 eV in GeH4 gas (our estimate from the unresolved doublet's 36.9 eV in Perry and Jolly, 1973, on a later calibration); Si 2p3/2 at 107.1 eV in SiH4 gas (our estimate from the 107.3 eV that Ozaki et al., 2016 give for Si 2p, which we take for the doublet's centre).", "known_errors": "Our lab check was on bare and ended faces of Si, Ge, diamond and SiC, small organic molecules on Si and Ge, and bare III–V faces. r²SCAN missed 31 measured shifts between two lines of one element in one sample by 0.12 eV on average, or 25% of their mean size (HSE06 by 0.12 eV and PBEsol by 0.14 eV), and by 0.6 at most, and had the right sign in 24 of the 25 of 0.2 eV or more. It missed 6 distances between lines of unlike elements by 0.17 eV on average, or 0.06% (HSE06 by 0.16 eV and PBEsol by 0.24 eV), and by 0.3 at most. In a change of those from one species or surface to another it missed by 0.23 eV, or 25% of the changes' mean size. That met our own marks. It had no case like this one, with such a species on this sort of substrate, so these values' errors may be larger. On the molecules by which we chose the PAW files, r²SCAN's shifts differed on average from those of all-electron PySCF, whose whole core relaxes, by 0.04 eV for Ge (1%; 5 molecules; 0.10 eV in the final-state part alone) and 0.18 eV for Si (7%; 6 molecules; 0.11 eV in the final-state part alone). In tests on a few insulators and semiconductors, a line moved by 0.03 eV on average and 0.16 at most with the holes twice as far apart, at the same coverage (21 holes, in PBEsol); by 0.03 eV on average and 0.10 at most with a thicker slab (9 holes, in PBEsol); by 0.01 eV on average and 0.08 at most with a finer k-mesh (15 holes, in PBEsol); by 0.03 eV on average and 0.13 at most with a cutoff of 600 eV and exact projectors (9 holes, in r²SCAN). No shift of a surface species from a free molecule was checked against measurements, and such a one also has the error of the face's vacuum level. The lines are for this coverage, and include the field of the species in the other cells. In three PBEsol tests outside metals, a quarter of the coverage moved a line by 0.14 to 0.37 eV, or 14 to 27% of the species' change to the vacuum level. A line also depends on its structure: bonds 0.02 Å shorter moved one molecule's Hf 4f by 0.22 eV.", "substrate": {"about": "Its own lines are of a hole on one atom near the clean slab's middle, which is only 4 Å under its outermost atoms, moved by their initial-state shifts to the mean of that element's atoms there.", "binding_energy_eV": {"Si 2p3/2": {"r²SCAN": 104.24, "HSE06": 104.29, "PBEsol": 104.34}}, "standard_deviation_of_those_atoms'_levels_in_r²SCAN_eV": {"Si": 0.17}, "electronic_permittivity_in_the_slab's_middle_in_r²SCAN": 13.3, "change_of_the_vacuum_level_from_the_clean_face's_in_r²SCAN_eV": -0.18}, "lines": [{"line": "Ge 3d5/2", "atom": "Ge1", "which_is": "Ge in GeH3, bonded to 3 H, and to Si of the surface", "atoms_like_it_with_itself": 1, "bond_lengths_ang": {"H": [1.52, 1.53, 1.53], "surface Si": [2.37]}, "height_over_the_clean_face's_outermost_heavy_atom_ang": 2.0, "binding_energy_eV": {"r²SCAN": 35.08, "HSE06": 35.11, "PBEsol": 35.01}, "shifts": [{"from": "free GeH4's Ge bonded to 4 H", "eV": {"r²SCAN": -1.77, "HSE06": -1.74, "PBEsol": -1.84}, "initial-state_part_in_r²SCAN_eV": 0.6, "final-state_part_in_r²SCAN_eV": -2.37}], "in_r²SCAN": {"bader_charge_without_and_with_the_hole_e": [0.83, 0.59], "species'_gain_of_bader_electrons_with_the_hole": 0.71, "correction_for_the_hole's_images_already_included_eV": 2.74}}, {"line": "Si 2p3/2", "atom": "Si2", "which_is": "surface Si bonded to 3 Si, and to Ge of the species", "atoms_like_it_with_itself": 1, "bond_lengths_ang": {"Si": [2.35, 2.35, 2.38], "species Ge": [2.37]}, "height_over_the_clean_face's_outermost_heavy_atom_ang": -0.3, "binding_energy_eV": {"r²SCAN": 104.5, "HSE06": 104.59, "PBEsol": 104.58}, "shifts": [{"from": "the substrate's own line", "eV": {"r²SCAN": 0.26, "HSE06": 0.29, "PBEsol": 0.24}, "initial-state_part_in_r²SCAN_eV": 0.19, "final-state_part_in_r²SCAN_eV": 0.07}], "in_r²SCAN": {"bader_charge_without_and_with_the_hole_e": [0.13, -1.24], "correction_for_the_hole's_images_already_included_eV": 2.38}}, {"line": "Si 2p3/2", "atom": "Si3", "which_is": "surface Si bonded to H and 3 Si", "atoms_like_it_with_itself": 1, "bond_lengths_ang": {"H": [1.49], "Si": [2.36, 2.36, 2.45]}, "height_over_the_clean_face's_outermost_heavy_atom_ang": -0.2, "binding_energy_eV": {"r²SCAN": 104.18, "HSE06": 104.19, "PBEsol": 104.26}, "shifts": [{"from": "the substrate's own line", "eV": {"r²SCAN": -0.07, "HSE06": -0.1, "PBEsol": -0.08}, "initial-state_part_in_r²SCAN_eV": -0.24, "final-state_part_in_r²SCAN_eV": 0.17}], "in_r²SCAN": {"bader_charge_without_and_with_the_hole_e": [0.65, -0.64], "correction_for_the_hole's_images_already_included_eV": 2.32}}], "agreement_of_the_functionals": {"shifts_whose_sign_they_agree_on": 2, "shifts_whose_sign_they_disagree_on": 0, "other_shifts_within_0.1_eV_of_zero_in_one_or_more": 1, "their_mean_span": "0.06 eV, or 9% of the shifts' mean size"}, "clean_face's_top_atoms'_binding_energies_in_r²SCAN_eV": ["Si bonded to 3 Si, 0.0 Å deep: 103.74", "Si bonded to 4 Si, 1.5 Å deep: 104.27", "Si bonded to 3 Si, 0.7 Å deep: 104.46"], "structure": {"about": "In Å, with z along the outward normal. The atoms with lines are numbered, and the rest of the species and the slab's nearest atoms follow.", "cell_ang": [[10.872, 0.0, 0.0], [0.0, 10.872, 0.0], [0.0, 0.0, 22.0]], "atoms": ["Ge1 0.00 0.00 0.00", "Si2 0.54 -0.33 -2.29", "Si3 3.30 2.34 -2.23", "H -0.53 -1.30 0.59", "H 1.22 0.46 0.79", "H -1.09 1.06 0.09", "H 2.84 2.78 -0.88", "Si -1.25 -1.24 -3.51", "Si 1.49 1.48 -3.46", "Si 4.23 4.15 -3.43", "Si 2.20 -1.98 -2.71", "Si 5.03 0.63 -1.98", "Si 2.73 0.13 -4.93", "Si 5.46 2.87 -4.96", "Si 0.05 -2.57 -5.00"]}, "run_times": ["the ground state of a slab in VASP, in PBEsol and then r²SCAN, with its answer to a field (77 atoms): 482 s on 16 vCPUs (AMD EPYC).", "the ground state of a slab in VASP, in PBEsol and then r²SCAN and then HSE06 (77 atoms): 538 s on 16 vCPUs (AMD EPYC).", "a core hole of a slab in VASP, in PBEsol and then r²SCAN, 3 runs (77 atoms): 160 to 197 s each on 16 vCPUs (AMD EPYC, Intel Xeon).", "a core hole of a slab in VASP, in PBEsol and then r²SCAN and then HSE06, 3 runs (77 atoms): 196 to 428 s each on 16 vCPUs (AMD EPYC)."]}